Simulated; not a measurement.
{"formula": "BaSr5Te6", "space_group": "C2/m", "property": "electronic permittivity and Born charges", "method": {"name": "HSE06 perturbation theory, with the ions held, on the structure from r²SCAN+rVV10", "program": "dft", "known_error": "In our tests of HSE06 on 19 crystals without moments, the electronic permittivity was typically 2% from the measured one, and at worst 35% too low."}, "notes": ["The indices and the reflectance, at normal incidence, hold well below the gap and above the vibrations, and the polarisability is by Clausius and Mossotti's relation. A single permittivity is a mean over directions, and the single index and the reflectance follow from the mean electronic permittivity. The principal indices are listed lowest first, and the birefringence is their spread.", "Tensors have x along a and y in the plane of a and b, and a Born tensor is that of the atom at its site's listed position, with a row for each direction of the field. An element's sites are numbered in the structure's order.", "The structure's stability wasn't tested in HSE06.", "The values leave out spin–orbit coupling.", "The remaining notes are on the crystal's structure and ground state.", "The gap in r²SCAN+rVV10 is typically 20 to 30% too narrow, by our tests.", "With spin–orbit coupling a gap in r²SCAN+rVV10 is usually too narrow, so it needn't be nearer the real one than the gap without."], "caution": "Some of these results are doubtful; see the notes after them.", "structure": {"cell": {"a": 8.24, "b": 14.271, "c": 8.238, "beta": 109.49}, "sites": [["Ba", "2a", 0, 0, 0], ["Sr", "2d", 0, 0.5, 0.5], ["Sr", "4g", 0, 0.3328, 0], ["Sr", "4h", 0, 0.1651, 0.5], ["Te", "4i", 0.2562, 0, 0.746], ["Te", "8j", 0.2446, 0.3296, 0.7455]], "relaxed_in": "r²SCAN+rVV10", "starting_structure": "a calculated one from the Alexandria database"}, "values": {"electronic_permittivity": 5.28, "refractive_index": 2.3, "principal_refractive_indices": [2.296, 2.297, 2.303], "birefringence": 0.007, "reflectance_below_the_gap": 0.155, "electronic_polarisability_Å3_per_formula_unit": 64.1, "electronic_permittivity_tensor": [[5.29, 0, -0.01], [0, 5.27, 0], [-0.01, 0, 5.29]], "born_charges_e": [{"site": "Ba", "mean": 2.52, "tensor": [[2.52, 0, 0.01], [0, 2.53, 0], [0, 0, 2.5]]}, {"site": "Sr1", "mean": 2.37, "tensor": [[2.34, 0, -0.03], [0, 2.41, 0], [-0.02, 0, 2.35]]}, {"site": "Sr2", "mean": 2.37, "tensor": [[2.35, 0, 0], [0, 2.35, 0], [0, 0, 2.41]]}, {"site": "Sr3", "mean": 2.37, "tensor": [[2.39, 0, 0.02], [0, 2.36, 0], [0.02, 0, 2.35]]}, {"site": "Te1", "mean": -2.39, "tensor": [[-2.41, 0, 0.01], [0, -2.37, 0], [0.01, 0, -2.4]]}, {"site": "Te2", "mean": -2.39, "tensor": [[-2.38, -0.02, -0.01], [-0.01, -2.41, -0.01], [-0.01, -0.01, -2.39]]}]}, "ground_state": {"method": "r²SCAN+rVV10", "program": "dft", "energy_above_hull_meV_per_atom": 7, "magnetic_order": "none"}, "notes_on_the_results": {"notes": ["Those differ slightly, which adds to the error of any difference between the runs, and can by itself fail a check.", "The field's k-mesh was a little too coarse. So HSE06's response is corrected by two thirds of the change that r²SCAN shows from that mesh to a converged one, since HSE06's electronic permittivity changed by about that share in our tests. Uncorrected, the mean electronic permittivity is 5.14."]}, "run_times": {"this_property": ["HSE06 single point (12 atoms, 12 k-points): 17 s on 16 vCPUs (AMD EPYC).", "HSE06 DFPT permittivity and Born charges with their ground state (12 atoms, 12 k-points): 11 min on 32 vCPUs (AMD EPYC).", "r²SCAN DFPT permittivity and Born charges with their ground state (12 atoms, 12 k-points): 75 s on 16 vCPUs (AMD EPYC).", "r²SCAN DFPT permittivity and Born charges with their ground state (12 atoms, 36 k-points, further k-points of its own for the field's response): 65 s on 16 vCPUs (AMD EPYC).", "Together these used 6.8 vCPU-hours."]}}